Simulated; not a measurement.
{"formula": "WRh3", "space_group": "P6_3/mmc", "property": "phonon-limited electrical resistivity", "method": {"name": "Harmonic phonons and their coupling to the electrons by linear response in r²SCAN, without spin–orbit coupling, and then the Boltzmann equation, whose result our own script scales to the converged plasma energy", "program": "dft", "known_error": "In our tests it gave 0.35 to 1.6 times the measured resistivities of 37 compounds, and typically 0.85 times."}, "notes": ["The mesh of phonons stands for a supercell 13 Å wide. The electrons' smearing of 0.4 eV, with which the phonons were calculated, can hide a weak charge-density wave. For the sums over the Fermi surface, the phonons and their coupling were interpolated onto a much denser mesh.", "The resistivity that is given without an axis is the inverse of the conductivity's mean over directions, the mean free path is a mean too, and the plasma energy a root mean square.", "Spin–orbit coupling is left out, which may matter with W.", "In our tests on 20 superconductors, λ in r²SCAN was typically 1.5 times the value inferred from experiment."], "caution": "Some of these results are doubtful; see the notes after them.", "values": {"resistivity_300K_microohm_cm": 22, "resistivity_by_axis_300K_microohm_cm": {"a": 23, "c": 19}, "resistivity_rise_300K_percent_per_K": 0.37, "resistivity_77K_microohm_cm": 2.7, "resistivity_of_8nm_wire_along_best_of_three_axes_300K_microohm_cm": 25, "current_weighted_mean_free_path_300K_nm": 6.5, "drude_lifetime_300K_fs": 11, "electronic_thermal_conductivity_by_wiedemann_franz_300K_W_per_m_K": 34, "plasma_energy_eV": 4.5, "plasma_energy_by_axis_eV": {"a": 4.3, "c": 4.9}, "root_mean_square_fermi_speed_1e6_m_per_s": 0.38, "states_of_both_spins_at_fermi_level_per_eV_per_atom": 0.78, "electron_phonon_coupling_lambda": 0.41, "transport_electron_phonon_coupling": 0.4, "phonon_energy_below_which_half_of_the_transport_coupling_lies_meV": 21, "phonon_energy_below_which_half_of_the_resistivity_at_77K_lies_meV": 18}, "structure": {"cell": {"a": 5.467, "c": 4.34}, "sites": [["W", "2c", "1/3", "2/3", 0.25], ["Rh", "6h", 0.8331, 0.6662, 0.25]], "relaxed_in": "r²SCAN", "starting_structure": "a measured one from the Crystallography Open Database"}, "ground_state": {"method": "r²SCAN", "program": "dft", "energy_above_hull_meV_per_atom": 0, "magnetic_order": "none"}, "notes_on_the_results": {"notes": ["In μΩ cm, the resistivity is 1207 times the transport coupling, λ_tr, over the square of the plasma energy in eV, times 0.94 for how fully 300 K excites the phonons, and times 0.96 for the rest: the current favours the states that scatter least, and the bands change within kT of the Fermi level. The rise with temperature and the value at 77 K are by Ziman's formula, which at 77 K lay 10 to 80% above the full Boltzmann equation in our tests.", "The wire is a square one along c, the best of three directions at right angles, whose walls scatter every electron diffusely. Wires in other directions may differ: in our two tests on cubic metals, they gave up to 7% more in NiAl, and about twice as much in ReO₃.", "The mean free path isn't scaled to the converged plasma energy, and its convergence with the mesh for the Fermi surface wasn't checked. With an eighth of the points on the mesh for the Fermi surface, the resistivity comes out within 1%, and the wire's differs by 2%. The full mesh's density of states is within 3% of the converged one. The phonons' own mesh wasn't refined. The phonons were calculated directly at none of the wavevectors that would double the primitive cell, so an instability there could be missed."]}, "run_times": {"this_property": ["r²SCAN single point, 2 runs (8 atoms): 6 s (150 k-points) and 12 s (972 k-points) on 4 vCPUs (AMD EPYC).", "r²SCAN relaxation (8 atoms, 441 k-points, 3 steps): 14 s on 4 vCPUs (AMD EPYC).", "r²SCAN DFPT electron–phonon coupling with its ground state, Boltzmann resistivity and Eliashberg equations (8 atoms, 9×9×9 k-mesh, 3×3×3 q-mesh, 20×20×20 fine k- and q-mesh): 7.8 min on 60 vCPUs (Intel Xeon).", "Together these used 7.8 vCPU-hours."]}}